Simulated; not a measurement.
{"formula": "Pb2ZrTiO6", "space_group": "R3m", "property": "a dopant's or impurity's charge states, levels and formation energy", "of": {"defect": "Y on Pb's site", "site": ["Pb", "3a", 0, 0, 0.4975]}, "series": ["Guests on Pb's site in Pb2ZrTiO6 (R3m)", "Y on Pb's site in different crystals"], "results": {"r²SCAN": {"method": {"name": "r²SCAN supercell at one k-point, searched from several starting structures in PBEsol, corrected for its size, and set against HSE06's band edges, with the energies of the states that are stable or nearly so from a larger supercell of 130 atoms", "program": "VASP 6.6.1 for the supercells and the alignment of the band edges, and our DFT code for the host's permittivities, gap in HSE06 and competing phases, with our own scripts for the search, the relaxations and the size correction", "known_error": "As it's run here, 16 levels of single donors were 0.12 eV from measured ones on average, or 39% of their mean depth. It gave no value for 4 more, which may be the harder ones. The tests of the method as it's run here weren't blind: the calculation, and our rules for which values count, were refined after results on those cases had been seen, though nothing was fitted to them. With earlier builds and no larger supercell, a blind test missed our pass mark on 20 donors, whose depths were 0.15 eV from measured ones on average (75% of the mean depth). Formation energies were checked only for 8 interstitial 3d metals in Si, and were 0.43 eV (16%) from measured ones on average, and mostly too low.", "formation_energies": "They are VASP's, all raised by 0.01 eV, which is our DFT code's difference from it on single points at a charge of +1, each with its own elements. That is because VASP's PAW files here are lighter."}, "values": {"host_band_gap_in_HSE06_eV": 3.88, "stable_charges": [1], "further_charges_may_be_stable": true, "transition_levels": [], "formation_energy_with_fermi_level_in_mid_gap_eV": 0.64, "growth_for_these_energies": {"favours_the_defect": "most", "chemical_potentials_from_elements_at_0_K_eV": {"Y": -6.21, "Pb": 0.0}, "in_equilibrium_with": ["the phases into which the crystal would decompose, in its place", "elemental Pb", "solid PbO from the Materials Project", "solid ZrO₂ from the Materials Project", "solid Y₂Zr₄O₁₁ from our own calculations"]}}, "bader_charges": {"method": "Bader's partition of r²SCAN's density in our DFT code, on VASP's structures and spins, in units of e. They are usually much smaller than formal charges.", "by_the_cell's_charge": {"+1": {"guest": 2.27, "atom_that_it_replaces": 1.4, "nearest_neighbours": [{"element": "O", "count": 6, "mean_charge": -1.33}]}}}, "second_code": {"method": "Our DFT code repeated the stable states in r²SCAN as single points on VASP's structures and spins, with its own PAW files and its own energies of the elements. It then searched each for a lower electronic state, with the spin free and the atoms held. The structures, the band edges, any change in a larger supercell and any hydrogen-like estimate are taken from the first calculation, so those aren't checked. For a localised carrier only the closed shell at its structure was repeated, since its energy is taken from that.", "formation_energy_from_the_elements_in_mid_gap": {"VASP_eV": -5.58, "dft_eV": -5.58, "difference_as_percent": 0.1}, "search_by_charge": {"+1": "It found no state more than 0.05 eV lower."}}}, "HSE06": {"method": {"name": "HSE06 supercell at one k-point, with the atoms relaxed from where r²SCAN left them after a search in PBEsol, and also from where the other hybrid did, and corrected for its size, with r²SCAN's changes of energy in a larger supercell of 130 atoms", "program": "Our DFT code, after the semilocal runs in VASP 6.6.1, with our own scripts for the search, the relaxations and the size correction", "known_error": "As it's run here, 19 levels of single donors were 0.10 eV from measured ones on average, or 32% of their mean depth. It gave no value for 1 more, which may be the harder ones. The tests of the method as it's run here weren't blind: the calculation, and our rules for which values count, were refined after results on those cases had been seen, though nothing was fitted to them. With an earlier build of VASP, no larger supercell and the atoms held, a blind test missed our pass mark on 20 donors, whose depths were 0.13 eV from measured ones on average (59% of the mean depth)."}, "values": {"host_band_gap_eV": 3.92, "stable_charges": null, "transition_levels": [{"charges": "+1/0", "above_valence_band_eV": null, "below_conduction_band_eV": null}]}}, "DD-RSH-CAM": {"method": {"name": "DD-RSH-CAM supercell at one k-point, with the atoms relaxed from where r²SCAN left them after a search in PBEsol, and also from where the other hybrid did, and corrected for its size, with r²SCAN's changes of energy in a larger supercell of 130 atoms", "program": "Our DFT code, after the semilocal runs in VASP 6.6.1, with our own scripts for the search, the relaxations and the size correction", "known_error": "As it's run here, 20 levels of single donors were 0.15 eV from measured ones on average, or 50% of their mean depth, and mostly too deep. The tests of the method as it's run here weren't blind: the calculation, and our rules for which values count, were refined after results on those cases had been seen, though nothing was fitted to them. With an earlier build of VASP, no larger supercell and the atoms held, a blind test missed our pass mark on 17 donors, whose depths were 0.19 eV from measured ones on average (79% of the mean depth)."}, "values": {"host_band_gap_eV": 4.42, "stable_charges": null, "transition_levels": [{"charges": "+1/0", "above_valence_band_eV": null, "below_conduction_band_eV": null}]}}}, "formation_energy_from_the_elements_in_mid_gap": {"about": "The guest comes from its element at 0 K, and any atom that it replaces returns to its own, so no compound limits their chemical potentials. The Fermi level is in the middle of HSE06's gap, and each method has its own lowest charge there. The elements have r²SCAN's structures and magnetic orders in each method, but for weak moments and moves worth under 0.05 eV, and any change that r²SCAN found in a larger supercell is added in each. Unless it's noted otherwise, the r²SCAN and rev-vdW-DF2 values are VASP's, shifted by our DFT code's difference from it on single points in r²SCAN. The HSE06 value comes from the same code and supercells as its levels, with no dispersion forces. The rev-vdW-DF2 value comes from single points in VASP on r²SCAN's structures and spins, at each charge within 0.5 eV of the lowest in r²SCAN. HSE06's and rev-vdW-DF2's formation energies haven't been checked against measurements. HSE06's value rests on elemental Y, and a hybrid is poorly suited to a metal with partly filled d bands.", "r²SCAN": {"program": "VASP, shifted towards our DFT code", "charge": 1, "energy_eV": -5.58}, "HSE06": {"program": "our DFT code", "charge": 1, "energy_eV": -5.7, "by_charge_with_fermi_level_at_valence_band_top_eV": {"+1": -7.66}}, "rev-vdW-DF2": {"program": "VASP, shifted towards our DFT code", "charge": 1, "energy_eV": -5.37}, "agreement": {"on_the_sign": "they agree", "spread_eV": 0.33, "spread_as_percent_of_the_mean_size": 6}}, "explaining_quantities": {"about": "These are for the first supercell, and the charges that came out stable, except those whose energy is only an estimate. Each functional relaxes from the last one's structure, and stops once it's predicted to gain under 8 meV more (16 in r²SCAN, after its first step), so distances may be a few hundredths of an Å off its own minimum, or still the last one's. One k-point can split bonds that should be equal, by as much as 6% for a soft centre in a narrow gap, and so a splitting of that size doesn't show a real distortion. A guest's move off its site may be false too. Orbitals are Kohn–Sham ones at the supercell's one k-point, which misses the band edges, and count from that functional's own valence-band top with no correction for the cell's charge, so they aren't transition levels. The nearest atoms needn't all be bonded.", "host_band_edges_on_r²SCAN's_structure_with_the_mean_potentials_aligned": {"r²SCAN": {"valence_band_top_eV": 0.0, "conduction_band_bottom_eV": 2.99}, "HSE06": {"valence_band_top_eV": -0.43, "conduction_band_bottom_eV": 3.45}}, "host_static_permittivity_in_r²SCAN_principal_values": [30.0, 177.4, 177.4], "r²SCAN": {"moments_and_shares": "within VASP's atomic spheres", "nearest_atoms_of_the_replaced_atom_Å": {"O": [2.5, 2.5, 2.5, 2.88, 2.89, 2.89, 2.91, 2.91, 2.91]}, "by_charge": {"+1": {"nearest_atoms_Å": {"O": [2.26, 2.35, 2.36, 2.38, 2.48, 2.49, 2.92, 3.23], "Ti": [3.21]}, "guest_off_its_site_Å": 0.33, "largest_move_of_a_host_atom_Å": 0.44, "the_cell's_moment_μB": 0, "highest_filled_orbital": {"eV": -0.22, "percent_on_the_guest": 0}, "lowest_empty_orbital": {"eV": 3.01, "percent_on_the_guest": 0}}, "0": {"is_settled": false, "nearest_atoms_Å": {"O": [2.32, 2.36, 2.38, 2.38, 2.4, 2.4, 3.1, 3.17, 3.22]}, "guest_off_its_site_Å": 0.11, "largest_move_of_a_host_atom_Å": 0.55, "percent_of_the_trapped_carrier_on_the_guest": 1}}}, "HSE06": {"moments_and_shares": "Hirshfeld's and Voronoi's, in our DFT code", "nearest_atoms_of_the_replaced_atom_Å": {"O": [2.47, 2.47, 2.48, 2.89, 2.9, 2.9, 2.92, 2.92, 2.93]}, "by_charge": {"+1": {"is_settled": false, "nearest_atoms_Å": {"O": [2.23, 2.33, 2.37, 2.41, 2.46, 2.5, 2.99, 3.2], "Ti": [3.21]}, "guest_off_its_site_Å": 0.35, "largest_move_of_a_host_atom_Å": 0.42, "the_cell's_moment_μB": 0, "highest_filled_orbital": {"eV": -0.26, "percent_on_the_guest": 0}, "lowest_empty_orbital": {"eV": 4.0, "percent_on_the_guest": 0}}, "0": {"is_settled": false, "nearest_atoms_Å": {"O": [2.29, 2.34, 2.36, 2.41, 2.42, 2.43, 3.09, 3.13], "Zr": [3.2]}, "guest_off_its_site_Å": 0.11, "largest_move_of_a_host_atom_Å": 0.55, "the_cell's_moment_μB": 1, "moment_on_the_guest_μB": 0.01, "highest_filled_orbital": {"eV": 2.25, "percent_on_the_guest": 0}, "lowest_empty_orbital": {"eV": 4.09, "percent_on_the_guest": 0}}}}, "DD-RSH-CAM": {"moments_and_shares": "Hirshfeld's and Voronoi's, in our DFT code", "nearest_atoms_of_the_replaced_atom_Å": {"O": [2.44, 2.45, 2.45, 2.89, 2.9, 2.9, 2.92, 2.92, 2.93]}, "by_charge": {"+1": {"is_settled": false, "nearest_atoms_Å": {"O": [2.2, 2.29, 2.32, 2.38, 2.5, 2.56, 3.04, 3.22], "Ti": [3.18]}, "guest_off_its_site_Å": 0.46, "largest_move_of_a_host_atom_Å": 0.33, "the_cell's_moment_μB": 0, "highest_filled_orbital": {"eV": -0.27, "percent_on_the_guest": 0}, "lowest_empty_orbital": {"eV": 4.7, "percent_on_the_guest": 1}}, "0": {"is_settled": false, "nearest_atoms_Å": {"O": [2.26, 2.3, 2.32, 2.48, 2.49, 2.49, 3.03, 3.05, 3.13]}, "guest_off_its_site_Å": 0.1, "largest_move_of_a_host_atom_Å": 0.48, "the_cell's_moment_μB": 1, "moment_on_the_guest_μB": 0.01, "highest_filled_orbital": {"eV": 1.44, "percent_on_the_guest": 0}, "lowest_empty_orbital": {"eV": 4.77, "percent_on_the_guest": 1}}}}}, "structure": {"host": {"relaxed_in": "r²SCAN", "relaxed_by": "our DFT code", "cell": {"a": 5.734, "c": 14.243}, "sites": [["Pb", "3a", 0, 0, 0], ["Pb", "3a", 0, 0, 0.4975], ["Zr", "3a", 0, 0, 0.7297], ["Ti", "3a", 0, 0, 0.2297], ["O", "9b", 0.1667, 0.8333, 0.2936], ["O", "9b", 0.1768, 0.8232, 0.7988]], "starting_structure": "a calculated one from the Materials Project"}, "defect_in_r²SCAN": {"supercell_vectors_Å": [[5.734, -6.621, -4.748], [-2.867, 8.276, -4.748], [5.734, 6.621, 4.748]], "the_16_nearest_atoms_from_the_guest_by_charge_Å": {"+1": [["O", 1.2, 0.68, 1.79], ["O", 0.81, -2.13, -0.57], ["O", -0.46, -1.55, 1.71], ["O", 0.89, 2.16, -0.46], ["O", 2.43, 0.11, -0.52], ["O", -1.56, 1.01, 1.66], ["O", -2.87, 0.15, -0.56], ["Ti", 2.58, 1.71, 0.85], ["O", 1.13, -0.67, -2.95], ["Zr", -0.32, 0.03, 3.23], ["O", -1.8, -2.68, -0.51], ["Ti", -0.34, -3.26, 0.83], ["O", -0.48, 1.67, -2.94], ["O", -2.02, 2.71, -0.55], ["Zr", 2.59, -1.65, -1.55], ["O", -1.67, -0.95, -2.95]], "0, not settled": [["O", 1.44, 0.5, 1.75], ["O", -1.28, 1.0, 1.72], ["O", 1.16, 2.01, -0.53], ["O", -0.28, -1.61, 1.73], ["O", 1.09, -2.07, -0.54], ["O", -2.34, 0.08, -0.55], ["O", 3.05, 0.09, -0.54], ["O", -1.49, -2.74, -0.54], ["O", -1.68, 2.69, -0.55], ["Zr", 0.01, 0.01, 3.22], ["Ti", 2.8, 1.69, 0.8], ["O", 1.5, -0.65, -2.95], ["O", -1.32, -0.99, -2.95], ["Ti", -0.02, -3.29, 0.84], ["Ti", -2.85, 1.67, 0.84], ["O", -0.22, 1.66, -2.98]]}}}, "notes": {"on all the methods": ["Charges from +1 to −1 were calculated, in a supercell of 60 atoms whose images lie 10.0 Å apart. There, at one mean-value k-point, away from Γ, VASP relaxed 33 defect structures with PBEsol, and then, with r²SCAN, the best at each charge that the defect held. A relaxation stops, often at its first step in the second functional, once it is predicted to gain under 4 meV more in the first or 8 meV in the second (16 after its first step), and that gain is counted. One that runs out of steps may have up to 50 meV left. The size correction (after Kumagai and Oba) uses a static permittivity of 30 to 177 by axis. Of the structures in PBEsol, 12 began from random distortions on the reported site, at a charge of +1. Where PBEsol left other forms near the best there, the lowest few were relaxed in r²SCAN too. That stage found no clearly lower state that is counted. Since the first supercell's size can decide between close structures, two more of them, at a charge of +1, were relaxed in r²SCAN in a larger one too. No clearly lower state came of that. Each of two sites of Pb had its own search through the charges. The numbers here are for the site Pb2, on which the defect costs least in r²SCAN, to within 0.05 eV, at a charge of 0.", "At a charge of −1 the extra electrons spread widely from each of the search's usual starting structures that settled in PBEsol, whose conduction band lies too low. So four distorted starting structures were relaxed again at a k-point where that band lies 0.11 eV higher. None gave a settled structure with those electrons localised in the gap. A DX centre isn't ruled out.", "The levels on the other site are only for information, and are from r²SCAN's energies in the first supercell, counted from HSE06's valence-band top. On Pb1 it costs 0.01 eV less in mid-gap, and has (+1/0) at 3.32 eV.", "Only the nearest neighbours are listed, so longer bonds may be left out.", "An element's sites are numbered in the order in which the structure lists them.", "Every value leaves out spin–orbit coupling, which in r²SCAN narrows the host's gap by 0.03 eV (1%).", "The host was relaxed with its symmetry kept. On a coarser k-mesh that both codes took, VASP's gap with the supercell's PAW files differs from our DFT code's in HSE06 by −0.056 eV (−1.4%), and in DD-RSH-CAM by +0.013 eV (+0.3%). The conduction-band bottom is set by our DFT code's gap, so depths below it from VASP's cells would change by as much against VASP's own.", "DD-RSH-CAM's share of exact exchange comes from the electronic permittivity in r²SCAN, and wasn't made self-consistent. Fitted to the screening in the random-phase approximation on r²SCAN's bands, its inverse range is 1.40 Å⁻¹.", "The search can still miss a lower structure. In 91 settled defects of a random sample, twelve further random starting structures at each charge that they held lowered the least energy at some Fermi level by over 0.1 eV in 11, in r²SCAN's first supercell. The median of those falls was 0.4 eV (17% of the gap), and the largest 1.9 eV. Counting unstable charges too, 27 of 424 states fell by over 0.1 eV. This record's values include no such further random structures.", "To scale any error here, 0.1 eV is 2.6% of this crystal's gap in HSE06. The tests and other runs of ours that the methods' notes cite mostly used earlier builds of the programs."], "on r²SCAN": ["Aligned by the mean electrostatic potential, HSE06's valence-band top lies 0.43 eV below r²SCAN's, and its conduction-band bottom 0.46 eV above r²SCAN's, whose gap is 2.99 eV with the supercell's settings. Unless it is said below, a deep level stays put while those edges move, so its depth changes by that edge's shift.", "With r²SCAN, VASP also relaxed the states that are stable or nearly so in a larger supercell, of 130 atoms whose images lie 12.8 Å apart, and corrected them likewise. That changed their energies by −0.13 eV at +1, −0.08 eV at 0 with the electron trapped and −0.06 eV at 0 with the electron trapped in another way. The results include those changes, while the structures are the first cell's. Any other charge takes the change of the nearest one that was repeated without a trapped carrier. Counting from the valence-band top, the first cell alone gave (+1/0) at 3.33 eV. Not all of that is settled. A still larger cell might move the formation energy by up to as much again, either way.", "It isn't known whether the defect can turn negative.", "At a charge of +1, it has 7 O at 2.26 to 2.92 Å, where Pb had 9 O at 2.48 to 2.90 Å (of which 2 O are now 3.27 to 3.43 Å away), and lies 0.3 Å off the site. At a charge of 0 the defect has the localised electron. 85% of its orbital is on one Ti. The Ti's 6 bonds to O, of 1.88 to 2.18 Å, change by between −0.05 and +0.19 Å.", "These energies put the crystal 31 meV per atom above its competing phases of other formulas, so it is taken as level with them, which narrows the chemical potentials' range or fixes them.", "The following capture's numbers are only for information, and aren't settled, since the energy of one of its two charges isn't. At a charge of 0 the defect can capture a hole from the valence-band top, which frees 3.39 eV. The atoms then move, by 5.5 amu^½ Å in mass-weighted distance, and give 0.80 eV to phonons, so the emission peaks at 2.58 eV. That relaxation includes its change of +0.10 eV from the first supercell to the larger one in r²SCAN. Of the first supercell's 0.70 eV, 0.27 eV is the correction for the cell's size, mostly for the ions' polarisation beyond it. The motion and its forces are only those within the cell. By the forces that set off that motion, the phonons' mean energy is 80 meV, and so the Huang–Rhys factor is 10. That makes the band 0.60 eV wide at half its height in the cold, and 0.62 eV at 300 K. The two states' parabolas cross 2.1 eV up, which is the classical barrier to capture without light. Any error in HSE06's gap passes into these energies.", "An electron traps itself beside it by 0.49 eV, and in the perfect crystal by 0.39 eV, so the defect hardly binds it, and the energy and levels at a charge of 0 aren't counted.", "These numbers aren't settled, and are only for information. With the Fermi level at the valence-band top, the formation energy came out at 2.09 eV at a charge of 0. A localised carrier's energy is from an orbital of the distorted cell without it, and moves with its band edge from r²SCAN to HSE06. Counted from the valence-band top, the runs put the level (+1/0) at 3.39 eV.", "O₂ is taken as no richer than at 1000 K and 1 bar, and all else is at 0 K. With the Fermi level less than 1.30 eV above the valence-band top its energy is below zero, so it would form until it had pushed the Fermi level back.", "In such a compound of Pb and Ti, HSE06's gap may be too wide as well as too narrow, and the levels' depths err with it. The edges' error also passes into the formation energies of charged states, and of those with a shallow or localised carrier.", "The chemical potentials rest on energies at 0 K in r²SCAN, by our DFT code, of the elements, the host and any competing phases, each relaxed within its symmetry and searched for lower magnetic states in small cells. Those phases were picked from lists of known and predicted crystals by earlier calculations and learned potentials' estimates, so one may have been missed. Unmeasured cells that seem to be only the host with a little of the guest weren't counted.", "The potentials depend on a compound of which our lists have no measured structure. If it isn't really so stable, the defect would usually cost less."], "on HSE06": ["Our DFT code then relaxed the perfect cell and three of the defect's structures in HSE06, on the same lattice. The perfect cell's atoms moved by up to 0.04 Å, which gained 0.07 eV, and the defect's structures were given the same moves beforehand. The valence-band top and the gap of 3.92 eV are HSE06's by our DFT code for the crystal's own cell, whose atoms were relaxed likewise, but on a k-mesh and with its symmetry kept. That widened the gap by 0.04 eV.", "The study in r²SCAN has these doubts. An electron traps itself beside it by 0.49 eV, and in the perfect crystal by 0.39 eV, so the defect hardly binds it, and the energy and levels at a charge of 0 aren't counted. The hybrid started only from its structures and what those became in the other hybrid, so a level beside a charge of 0 isn't settled here either.", "At each structure's end our DFT code searched for a lower electronic state, with the net spin free. The atoms were held in that search, so it can miss a state that is lower only once they have moved. For the states that count it found none more than 0.03 eV lower.", "At a charge of +1 the defect was also relaxed from the structure and spin that it has in DD-RSH-CAM, which gave no clearly lower state that it holds tightly.", "With r²SCAN, VASP also relaxed the states that are stable or nearly so in a larger supercell, of 130 atoms whose images lie 12.8 Å apart, and corrected them likewise. That changed their energies by −0.13 eV at +1 and −0.08 eV at 0. HSE06 wasn't run in that cell, and its energies at those charges are given the same changes. Any other charge takes the change of the nearest one that was repeated without a trapped carrier. Where its own electron is spread and not trapped, that state takes the change of the one without it.", "As the Fermi level rises through the gap, the defect's charge seems to go from +1 to 0. (+1/0) isn't settled, and came out 3.26 eV above the valence-band top and 0.66 eV below the conduction-band bottom. No negative state was found to be stable in the gap (but no starting structure put a second electron into the first one's distortion).", "Counting from the valence-band top, the study from r²SCAN's energies, in HSE06's gap of 3.88 eV on r²SCAN's structure, has (+1/0) at 3.39 eV. That study's energy at a charge of 0 isn't plain r²SCAN's, whose self-interaction tends to spread a carrier. The trapped electron's energy is taken from its orbital, as calculated in the same structure without that carrier. Not all of that study's levels are settled.", "At a charge of +1, it has 7 O at 2.23 to 2.99 Å, where Pb had 9 O at 2.45 to 2.92 Å (of which 2 O are now 3.20 to 3.40 Å away), and lies 0.3 Å off the site. At a charge of 0, with one unpaired electron and 84% of the atoms' spin on one Ti, it has 7 O at 2.29 to 3.09 Å, where Pb had 9 O at 2.45 to 2.92 Å (of which 2 O are now 3.13 to 3.20 Å away).", "The defect's own relaxation in HSE06 gained 0.07 eV at +1 and 0.07 eV at 0. With self-interaction taken out, the study in r²SCAN traps an electron 0.49 eV from the conduction-band bottom, at a charge of 0. Methods can differ by half an eV or more on such a carrier, even on one structure.", "The following capture's numbers are only for information, and aren't settled, since its level isn't. At a charge of 0 the defect can capture a hole from the valence-band top, which frees 3.26 eV. The atoms then move, by 6.0 amu^½ Å in mass-weighted distance, and give 0.98 eV to phonons, so the emission peaks at 2.28 eV. Of that relaxation, 0.28 eV is the correction for the cell's size, mostly for the ions' polarisation beyond it. The motion and its forces are only those within the cell. By the forces that set off that motion, the phonons' mean energy is 74 meV, and so the Huang–Rhys factor is 13. That makes the band 0.63 eV wide at half its height in the cold, and 0.67 eV at 300 K. The two states' parabolas cross 1.3 eV up, which is the classical barrier to capture without light. Any error in HSE06's gap passes into these energies.", "In such a compound of Pb and Ti, HSE06's gap may be too wide as well as too narrow, and the levels' depths err with it."], "on DD-RSH-CAM": ["Our DFT code then relaxed the perfect cell and three of the defect's structures in DD-RSH-CAM, on the same lattice. The perfect cell's atoms moved by up to 0.06 Å, which gained 0.17 eV, and the defect's structures were given the same moves beforehand. The valence-band top and the gap of 4.42 eV are DD-RSH-CAM's by our DFT code for the crystal's own cell, whose atoms were relaxed likewise, but on a k-mesh and with its symmetry kept. That widened the gap by 0.05 eV. DD-RSH-CAM's share of exact exchange falls from 100% at short range to 16% at long range, which is the inverse of the crystal's electronic permittivity, and is half way between at 0.3 Å. Where a band edge is made of d levels whose shell isn't full, DD-RSH-CAM's gap can be far too wide: by 1 to 3 eV in the monoxides from MnO to NiO (Liu et al., 2020, J. Phys.: Condens. Matter 32, 015502). In our tests it is 0.7 eV too wide in TiO₂, whose shell is empty, and in LiCoO₂, whose cobalt has no moment, it is 6.5 eV where HSE06 gives 4.2.", "The study in r²SCAN has these doubts. An electron traps itself beside it by 0.49 eV, and in the perfect crystal by 0.39 eV, so the defect hardly binds it, and the energy and levels at a charge of 0 aren't counted. The hybrid started only from its structures and what those became in the other hybrid, so a level beside a charge of 0 isn't settled here either.", "At each structure's end our DFT code searched for a lower electronic state, with the net spin free. The atoms were held in that search, so it can miss a state that is lower only once they have moved. For the states that count it found none more than 0.03 eV lower.", "At a charge of +1 the defect was also relaxed from the structure and spin that it has in HSE06, which gave no clearly lower state that it holds tightly.", "With r²SCAN, VASP also relaxed the states that are stable or nearly so in a larger supercell, of 130 atoms whose images lie 12.8 Å apart, and corrected them likewise. That changed their energies by −0.13 eV at +1 and −0.08 eV at 0. DD-RSH-CAM wasn't run in that cell, and its energies at those charges are given the same changes. Any other charge takes the change of the nearest one that was repeated without a trapped carrier. Where its own electron is spread and not trapped, that state takes the change of the one without it.", "As the Fermi level rises through the gap, the defect's charge seems to go from +1 to 0. (+1/0) isn't settled, and came out 3.42 eV above the valence-band top and 1.00 eV below the conduction-band bottom. No negative state was found to be stable in the gap (but no starting structure put a second electron into the first one's distortion).", "Counting from the valence-band top, the study from r²SCAN's energies, in HSE06's gap of 3.9 eV, has (+1/0) at 3.39 eV. That puts (+1/0) 0.49 eV below HSE06's conduction-band bottom. That study's energy at a charge of 0 isn't plain r²SCAN's, whose self-interaction tends to spread a carrier. The trapped electron's energy is taken from its orbital, as calculated in the same structure without that carrier. Not all of that study's levels are settled.", "At a charge of +1, it has 7 O at 2.20 to 3.04 Å, where Pb had 9 O at 2.42 to 2.92 Å (of which 2 O are now 3.37 to 3.40 Å away), and lies 0.5 Å off the site. At a charge of 0, with one unpaired electron and 86% of the atoms' spin on one Ti, it has 8 O at 2.26 to 3.05 Å, where Pb had 9 O at 2.42 to 2.92 Å (of which 1 O is now 3.13 Å away).", "The defect's own relaxation in DD-RSH-CAM gained 0.25 eV at +1 and 0.22 eV at 0. With self-interaction taken out, the study in r²SCAN traps an electron 0.49 eV from the conduction-band bottom, at a charge of 0. Methods can differ by half an eV or more on such a carrier, even on one structure.", "The following capture's numbers are only for information, and aren't settled, since its level isn't. At a charge of 0 the defect can capture a hole from the valence-band top, which frees 3.42 eV. The atoms then move, by 7.1 amu^½ Å in mass-weighted distance, and give 1.28 eV to phonons, so the emission peaks at 2.14 eV. Of that relaxation, 0.30 eV is the correction for the cell's size, mostly for the ions' polarisation beyond it. The motion and its forces are only those within the cell. By the forces that set off that motion, the phonons' mean energy is 71 meV, and so the Huang–Rhys factor is 18. That makes the band 0.71 eV wide at half its height in the cold, and 0.76 eV at 300 K. The two states' parabolas cross 0.89 eV up, which is the classical barrier to capture without light. Any error in DD-RSH-CAM's gap passes into these energies."]}, "run_times": ["HSE06 single point, with a search for lower states, in our DFT code (60 atoms): 20 s on one H200.", "HSE06 relaxation, with a search for lower states, in our DFT code (60 atoms): 18 s on one H200.", "HSE06 band edges of the host in our DFT code (10 atoms): 26 s on 16 vCPUs (AMD EPYC).", "HSE06 relaxation of the host's own cell in our DFT code (10 atoms): 149 s on 8 vCPUs (Intel Xeon).", "HSE06 band edges of the host in our DFT code (10 atoms): 80 s on 8 vCPUs (Intel Xeon).", "HSE06 relaxation, with a search for lower states, in our DFT code, 3 runs (60 atoms): 475 to 1,115 s each on 8 vCPUs (AMD EPYC, Intel Xeon).", "DD-RSH-CAM single point, with a search for lower states, in our DFT code (60 atoms): 26 s on one H200.", "DD-RSH-CAM relaxation, with a search for lower states, in our DFT code (60 atoms): 20 s on one H100.", "DD-RSH-CAM band edges of the host in our DFT code (10 atoms): 46 s on 16 vCPUs (AMD EPYC).", "DD-RSH-CAM relaxation of the host's own cell in our DFT code (10 atoms): 126 s on 8 vCPUs (AMD EPYC).", "DD-RSH-CAM band edges of the host in our DFT code (10 atoms): 94 s on 8 vCPUs (AMD EPYC).", "DD-RSH-CAM relaxation, with a search for lower states, in our DFT code, 5 runs (60 atoms): 667 to 3,802 s each on 8 vCPUs (AMD EPYC, Intel Xeon).", "HSE06 single point, with a search for lower states, in our DFT code (60 atoms): 85 s on 8 vCPUs (AMD EPYC).", "DD-RSH-CAM single point, with a search for lower states, in our DFT code (60 atoms): 310 s on 8 vCPUs (Intel Xeon).", "HSE06 single point of a reference in our DFT code, 2 runs (1 to 2 atoms): 18 to 32 s each on 8 vCPUs (AMD EPYC).", "r²SCAN single point, with a search for lower states, in our DFT code, 3 runs (60 atoms): 34 to 41 s each on 8 vCPUs (AMD EPYC).", "r²SCAN single point of a reference in our DFT code, 2 runs (1 to 2 atoms): 4 to 11 s each on 8 vCPUs (AMD EPYC, Intel Xeon)."]}